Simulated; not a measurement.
{"formula": "K4V2O7", "space_group": "C2/m", "property": "electronic permittivity and Born charges", "method": {"name": "HSE06 perturbation theory, with the ions held, on the structure from r²SCAN", "program": "dft", "known_error": "In our tests of HSE06 on 19 crystals without moments, the electronic permittivity was typically 2% from the measured one, and at worst 35% too low."}, "notes": ["The indices and the reflectance, at normal incidence, hold well below the gap and above the vibrations, and the polarisability is by Clausius and Mossotti's relation. A single permittivity is a mean over directions, and the single index and the reflectance follow from the mean electronic permittivity. The principal indices are listed lowest first, and the birefringence is their spread.", "Tensors have x along a and y in the plane of a and b, and a Born tensor is that of the atom at its site's listed position, with a row for each direction of the field. An element's sites are numbered in the structure's order.", "The remaining notes are on the crystal's structure and ground state.", "In a chromate or an alkali metal's vanadate, the gap in r²SCAN can be too wide, as four were by 15 to 23% in our tests."], "caution": "Some of these results are doubtful; see the notes after them.", "structure": {"cell": {"a": 10.324, "b": 6.2, "c": 7.211, "beta": 102.11}, "sites": [["K", "2a", 0, 0, 0], ["K", "2c", 0, 0, 0.5], ["K", "4i", 0.3236, 0, 0.3011], ["V", "4i", 0.3624, 0, 0.7975], ["O", "2b", 0, 0.5, 0], ["O", "4i", 0.2139, 0, 0.8587], ["O", "8j", 0.1198, 0.2781, 0.3289]], "relaxed_in": "r²SCAN", "starting_structure": "a calculated one from the Materials Project"}, "values": {"electronic_permittivity": 2.7, "refractive_index": 1.64, "principal_refractive_indices": [1.631, 1.64, 1.655], "birefringence": 0.025, "reflectance_below_the_gap": 0.059, "electronic_polarisability_Å3_per_formula_unit": 19.5, "electronic_permittivity_tensor": [[2.74, 0, 0.01], [0, 2.69, 0], [0.01, 0, 2.66]], "born_charges_e": [{"site": "K1", "mean": 1.24, "tensor": [[1.41, 0, -0.14], [0, 1.36, 0], [-0.11, 0, 0.96]]}, {"site": "K2", "mean": 1.35, "tensor": [[1.33, 0, 0.04], [0, 1.43, 0], [-0.26, 0, 1.29]]}, {"site": "K3", "mean": 1.19, "tensor": [[1.14, 0, -0.08], [0, 1.16, 0], [0.01, 0, 1.27]]}, {"site": "V", "mean": 3.49, "tensor": [[3.68, 0, 0.22], [0, 3.31, 0], [0.32, 0, 3.47]]}, {"site": "O1", "mean": -2.1, "tensor": [[-2.33, 0, -2.05], [0, -0.67, 0], [-2.1, 0, -3.3]]}, {"site": "O2", "mean": -1.63, "tensor": [[-3.0, 0, 0.61], [0, -0.81, 0], [0.49, 0, -1.07]]}, {"site": "O3", "mean": -1.65, "tensor": [[-1.01, -0.36, 0.16], [-0.41, -2.36, 0.89], [0.21, 0.91, -1.57]]}]}, "ground_state": {"method": "r²SCAN", "program": "dft", "energy_above_hull_meV_per_atom": 0, "magnetic_order": "none"}, "notes_on_the_results": {"notes": ["The structure's stability wasn't tested in HSE06. In r²SCAN a vibration at Γ is imaginary, at 38i cm⁻¹."]}, "run_times": {"this_property": ["HSE06 single point (13 atoms, 16 k-points): 14 s on 16 vCPUs (AMD EPYC).", "HSE06 DFPT permittivity and Born charges with their ground state (13 atoms, 16 k-points, further k-points of its own for the field's response): 38 s on 16 vCPUs (AMD EPYC).", "Together these used 14 vCPU-minutes."]}}